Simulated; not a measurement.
{"formula": "LaRu", "space_group": "P6_3/mmc", "property": "optical response and colour of a metal", "method": {"name": "r²SCAN", "program": "dft", "known_error": "In our tests on 21 metals, its reflectance near 633 nm missed the measured one by 4 percentage points in the median, but by 19 to 28 in copper, TiN and AuAl₂, and in an earlier test by 38 in VN."}, "notes": ["The spectrum is that of independent particles, without local fields or spin–orbit coupling. The free electrons' damping isn't calculated, but taken as 0.1 eV. The transitions between bands are smeared by 0.1 eV, and their lifetimes, which would smooth peaks and dips, are left out.", "A reflectance is a flat surface's at normal incidence, and the colour is that of its mirror reflection in daylight. They and ε are means over polarisations. The film is free-standing and has that mean ε, and the sunlight is AM1.5G. The sphere is far smaller than the wavelength, and a value for a range is a mean over photon energy. The dip is the lowest clear local minimum from 390 to 750 nm, and its place is only rough.", "r²SCAN misplaces the f levels of La, so the transitions from or to them are unreliable.", "The lowest plasmon is taken as the first energy at which ε₁ rises through zero with an ε₂ under 2, or under 5 if that zero is sharp. The strongest peak of energy loss can lie far higher. Over 8 eV ε₁ often grazes zero, so the plasmon can be many eV wide, and another zero could have counted. Its energy hasn't been tested against measurement."], "structure": {"cell": {"a": 4.934, "c": 4.835}, "sites": [["La", "2c", "1/3", "2/3", 0.25], ["Ru", "2a", 0, 0, 0]], "relaxed_in": "r²SCAN", "starting_structure": "a calculated one from the Open Quantum Materials Database"}, "values": {"unscreened_plasma_energy_of_free_electrons_eV": 5.06, "least_unscreened_plasma_energy_over_polarisations_eV": 3.14, "polarisation_of_plasmon_and_onset": "along c", "lowest_plasmon_eV": 10.8, "interband_onset_eV": null, "reflectance_percent": {"450 nm": 56, "550 nm": 61, "633 nm": 57, "650 nm": 57}, "permittivity_at_633_nm": {"ε1": 6.2, "ε2": 22}, "dip_in_reflectance": {"wavelength_nm": 420, "reflectance_percent": 52}, "interband_ε2": {"0.5 eV": 14, "0.75 eV": 11, "1 eV": 11, "1.25 eV": 14, "1.5 eV": 25, "2 eV": 21, "3 eV": 18, "5 eV": 9.0}, "colour_CIELAB": {"L*": 82, "a*": -5, "b*": 4, "C*": 6}, "sunlight_absorbed_by_an_opaque_piece_percent": 44, "daylight_through_a_10_nm_film_percent": 18, "width_of_hyperbolic_range_eV": 0.0, "absorption_of_a_small_sphere_in_water_um2_per_um3": {"400 to 700 nm": 11, "700 to 1350 nm": 3.8}, "mean_interband_ε2_from_800_to_2500_nm": 14}, "ground_state": {"method": "r²SCAN", "program": "dft", "energy_above_hull_meV_per_atom": 0, "magnetic_order": "none"}, "notes_on_the_results": {"notes": ["The free electrons' plasma energy is 5.06 eV (3.1 across c and 7.5 along c). The plasmon is given for light polarised along c, where the crystal conducts best. That polarisation's ε₁ first rises through zero at 1.16 eV, but with an ε₂ of 16 that is too damped to count as a plasmon. The lowest zero that is sharp, or has little loss, is the plasmon at 10.80 eV.", "Up to 8 eV, the mean ε₂ of the transitions between bands has local peaks of 24 at 1.6 eV and 26 at 2.3 eV. For light polarised along c, the ε₂ of the transitions between bands is already over 1 at 0.3 eV, the lowest energy that is looked at, so no onset is given. A clear window, in which it stays under 1 just above the plasmon, is looked for only where the plasmon lies under 5 eV.", "At 633 nm, by axis, ε is 20 + 19i across c and −21 + 28i along c. Depending on the polarisation, it reflects 49% across c and 74% along c, a contrast of 25 points.", "Between 0.5 and 5 eV, a small sphere of it in water absorbs with its most prominent peak at 1.11 eV, where its cross-section for each volume is 5.6 μm² per μm³ and ε is −5.1 + 14i for the polarisation that absorbs most. By 5 eV that cross-section has risen further, to 58. The sphere's plasmon needs ε₁ near −3.5 and a small ε₂.", "From 1.52 eV to 3.11 eV, ε₁ is negative for one polarisation and positive for another, and that is the widest of several such stretches. But to count as hyperbolic it has to be larger in size than ε₂ in both, and no such range is 0.05 eV wide. Within that stretch it comes nearest at 2.16 eV, where ε is 20 + 26i across c and −17 + 22i along c."]}, "run_times": {"this_property": ["r²SCAN single point with independent-particle optics (4 atoms, 9×9×9 k-mesh, 63 empty bands, k·p interpolation between the k-points): 26 min on 4 vCPUs (AMD EPYC)."]}}